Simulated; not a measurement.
{"subject": "Diffusion of one Mo adatom on Al(111) with Mg in a quarter of its top layer", "series": ["Adatoms on Al(111) with Mg in a quarter of its top layer, in which the adatom changes", "Mo adatoms on Al(111), with a solute in a quarter of its top layer, in which the solute changes"], "substrate": "The cell has Al₆₀Mg₄ and one adatom, in 11.28 × 11.28 Å at 60°, and is 22.4 Å high. It was cut from the fcc crystal (a = 3.990 Å in r²SCAN+rVV10), with close-packed rows along x, and its lowest 32 atoms are held. The added element's arrangement is a chosen model, p(2×2), and wasn't compared with others, such as mixed, clustered or misfitted ones. The clean slab was relaxed in each semilocal method, also from one random shake, which found nothing lower by over 0.02 eV. No other reconstruction was tried, whatever the real face does.", "method": {"r²SCAN+rVV10": "Plane-wave PAW in the DFT code, with a cutoff of 450 eV (the middle of a smooth one), 3 × 3 k-points centred on Γ, Gaussian smearing of 0.15 eV extrapolated to zero, and a dipole correction. Spin is collinear, with a free moment. Each site and saddle is converged to 0.03 eV/Å on DFT's own forces, and each saddle's DFT curvature along its path is negative or nearly zero, unless a doubt says otherwise. Forces had an SCF tolerance of 1e-6 eV an atom, which is looser than the default. Each energy had the default, and the program's search for lower electronic states.", "PBEsol": "Converged in the same way at its own lattice constant (+0.6%), with a cutoff of 420 eV. r²SCAN+rVV10's points didn't give its barriers, so it had a search of its own, from those paths.", "RPBE": "Converged in the same way at its own lattice constant (+1.9%), with a cutoff of 420 eV. r²SCAN+rVV10's points didn't give its barriers, so it had a search of its own, from those paths.", "search": "The learned potential PET-MAD-S v1.6.0 and then PET-OMat-S v1.0.0, corrected to this case's 49 r²SCAN+rVV10 points, proposed the structures. From 9 unlike places it found 3 sites and traced 3 paths between sites, and 5 exchanges with one surface atom, of which DFT followed the lowest if it came within about 0.6 eV of the hops. Every energy here is DFT's, but which sites a saddle joins, and the stability of each point in other directions, rest on that corrected potential.", "left_out": "The energies have no zero-point or thermal part, and no spin–orbit coupling. The cell is neutral, and the surface has no defects but those named."}, "known_errors": ["No measurement on a strained, capped, alloyed or partly covered metal was compared. Against 87 measured barriers on flat faces, mostly of metals, r²SCAN+rVV10's median error is 26% (0.08 eV), more often too high than too low, which misses our mark of 20%. Between cases that share an adatom or a substrate and differ by over 0.1 eV, it has the right order in 169 of 186 pairs, with a mean error of 47% of the mean difference. The measurements have errors too, and those of different laboratories sometimes differ severalfold. On the 67 that all three have, the median errors are 25% in r²SCAN+rVV10, 26% in PBEsol and 19% in RPBE.", "Against 26 measured adsorption energies of metal atoms, nearly all on metals, r²SCAN+rVV10's median error is 26% (0.53 eV; always guessing the measured median gives 15%), and it binds too strongly in 21. That misses our mark of 10%.", "A harder search from other starts, begun on another potential, was made for 24 random cases of this sort. It changed none of 31 barriers by over 0.03 eV, and 2 more had a value in only one of the searches. Rearranged structures are only met by chance, and it met one over 0.1 eV below the usual search's lowest in 1 of those cases. In one its lowest site was 1.6 eV (20%) higher.", "In 15 random cases on flat metals, two more layers with a finer k-mesh and more vacuum changed barriers by a mean of 0.01 eV (2% of their mean size) and at most 0.03 eV, and adsorption energies by a mean of 0.04 eV (1% or less of their mean size) and at most 0.14 eV. In 1 case the larger cell gave no barrier. In one more the two cells' lowest sites were unlike structures, 2.8 eV apart.", "In 11 random cases on flat metals, a wider cell changed barriers by a mean of 0.01 eV (3% of their mean size) and at most 0.07 eV, and adsorption energies by a mean of 0.04 eV (1% of their mean size) and at most 0.11 eV. In one more the two cells' lowest sites were unlike structures, 1.1 eV apart."], "meanings": "An adsorption energy is from the clean slab and the free atom, and is negative where the atom binds. A barrier for hopping is the highest saddle on the lowest route that was found from the adatom's lowest site to a copy of it, less that site's energy. A structure counts as rearranged, and not as a site, if an atom of the slab has left its place, or if the adatom lies over 2 Å below where it would touch the slab from above (by covalent radii). In an exchange the adatom takes a surface atom's place, and that atom becomes the adatom. Its barrier also counts from the lowest site.", "doubts": ["Some of these results are doubtful; see the notes after them."], "energies_eV": {"barrier for hopping, in the easiest direction": {"r²SCAN+rVV10": 0.611, "PBEsol": 0.64, "RPBE": 0.659}, "barrier for exchange with a surface atom": {"r²SCAN+rVV10": 0.555, "PBEsol": 0.431, "RPBE": 0.365}, "adsorption energy": {"r²SCAN+rVV10": -2.912, "PBEsol": -4.001, "RPBE": -2.951}, "energy after an exchange, from the adatom's lowest site": {"r²SCAN+rVV10": -2.443}, "adsorption energy in the rearranged structure": {"r²SCAN+rVV10": -5.727}}, "agreement_between_methods": ["The barrier for hopping spans 0.048 eV among these 3 methods, or 8% of their mean size.", "The adsorption energy spans 1.089 eV among these 3 methods, or 33% of their mean size.", "Of the easiest hop and exchange, exchange is lower in r²SCAN+rVV10, PBEsol and RPBE.", "They agree on the sign of each energy that more than one of them gives."], "rates_per_second": {"about": "At 25, 100, 250 and 400 °C, for crossing one copy of that saddle from the site that its barrier counts from, by transition-state theory with no tunnelling or recrossing. Every method takes r²SCAN+rVV10's prefactors, which treat the adatom alone, on a held slab, as a quantum harmonic oscillator. The prefactors haven't been checked against measurements, and an error of 0.1 eV in a barrier changes a rate 49-fold at 25 °C and 5.6-fold at 400 °C.", "hopping, in the easiest direction": {"prefactor": "3.0e12, 3.0e12, 3.0e12, 3.0e12 (from vibrations of 3.5, 3.5 and 3.9 THz at the site, and 2.9 and 5.3 THz across the saddle)", "r²SCAN+rVV10": "1.4e2, 1.7e4, 3.9e6, 8.0e7", "PBEsol": "4.6e1, 6.8e3, 2.0e6, 4.8e7", "RPBE": "2.2e1, 3.8e3, 1.3e6, 3.5e7", "fastest_over_slowest": "6.5, 4.4, 2.9, 2.3"}, "exchange with a surface atom": {"prefactor": "3.0e12, 3.0e12, 3.0e12, 3.0e12 (assumed to be that for hopping in the easiest direction, so these rates may be tenfold off or more)", "r²SCAN+rVV10": "1.2e3, 9.6e4, 1.3e7, 2.1e8", "PBEsol": "1.6e5, 4.5e6, 2.1e8, 1.8e9", "RPBE": "2.0e6, 3.5e7, 9.1e8, 5.5e9", "fastest_over_slowest": "1.6e3, 3.7e2, 68, 26"}}, "routes_in_r²SCAN+rVV10": {"barrier for hopping, in the easiest direction": "Routes of this height span the whole plane. On the corrected potential one of them has 4 moves, of 1.6, 1.7, 1.7 and 1.6 Å, and advances by (-2.8, 4.9) Å.", "barrier for exchange with a surface atom": "On the corrected potential the Al atom that is pushed out ends 2.9 Å from where the adatom was."}, "sites_and_saddles_in_r²SCAN+rVV10": {"lowest site": {"place": "an hcp hollow (above an atom of the second layer)", "nearest_neighbours_A": "3 Al at 2.51", "height_over_the_clean_slab's_outermost_atom_A": 1.4, "most_displaced_atom_of_the_slab": "Mg, by 0.34 Å", "adatom's_Hirshfeld_moment_muB": 2.5, "cell's_moment_muB": 2.46, "change_in_the_work_function_eV": -0.18, "atoms_around_the_adatom_A": "Mo 0.00 0.00 0.00; Al 1.50 0.87 -1.81; Al -1.51 0.87 -1.81; Al 0.00 -1.74 -1.81; Mg 2.75 -1.59 -1.07; Mg 0.00 3.18 -1.07; Mg -2.76 -1.59 -1.07; Al 0.00 0.00 -4.08"}, "saddle of the hop": {"energy_over_the_lowest_site_eV": 0.611, "place": "the site atop an atom", "nearest_neighbours_A": "1 Al at 2.34, 2 Al at 2.90, 2 Mg at 2.95", "height_over_the_clean_slab's_outermost_atom_A": 1.33, "most_displaced_atom_of_the_slab": "Al, by 0.66 Å", "adatom's_Hirshfeld_moment_muB": 2.53, "cell's_moment_muB": 2.44, "change_in_the_work_function_eV": -0.01, "adatom's_rough_share_of_the_motion_along_the_path": 0.58, "atoms_around_the_adatom_A": "Mo 0.00 0.00 0.00; Al 0.09 -0.05 -2.34; Al -1.18 2.26 -1.37; Al -2.55 -0.11 -1.37; Mg 1.54 2.42 -0.70; Mg -1.33 -2.54 -0.70; Al 2.74 -0.01 -1.41; Al 1.38 -2.37 -1.41"}, "saddle of the exchange": {"energy_over_the_lowest_site_eV": 0.555, "nearest_neighbours_A": "2 Al at 2.49, 1 Al at 2.52, 2 Mg at 3.04", "height_over_the_clean_slab's_outermost_atom_A": 1.11, "most_displaced_atom_of_the_slab": "Al, by 1.93 Å, with its neighbours 1 Mo at 2.52, 2 Al at 2.63 Å", "adatom's_Hirshfeld_moment_muB": 2.31, "cell's_moment_muB": 2.28, "change_in_the_work_function_eV": 0.09, "adatom's_rough_share_of_the_motion_along_the_path": 0.12, "atoms_around_the_adatom_A": "Mo 0.00 0.00 0.00; Al -1.64 1.19 -1.44; Al 1.64 1.19 -1.44; Al 0.00 -2.52 0.14; Mg 2.52 -1.40 -0.95; Mg -2.52 -1.40 -0.95; Al 0.00 0.09 -3.39; Mg 0.00 3.40 -0.86"}, "end of the exchange": {"energy_over_the_lowest_site_eV": -2.443, "nearest_neighbours_A": "1 Al at 2.54, 1 Al at 2.63, 2 Al at 2.66, 2 Al at 2.72, 2 Mg at 2.85, 2 Al at 2.85", "height_over_the_clean_slab's_outermost_atom_A": -0.56, "most_displaced_atom_of_the_slab": "Al, by 2.33 Å, with its neighbours 1 Mo at 2.54 Å", "place": "in the place of the atom that it pushed out", "adatom's_Hirshfeld_moment_muB": 0.0, "change_in_the_work_function_eV": 0.13, "atoms_around_the_adatom_A": "Mo 0.00 0.00 0.00; Al 0.00 -1.32 2.17; Al 0.00 1.55 -2.13; Al 1.41 -0.86 -2.08; Al -1.41 -0.86 -2.08; Al 1.40 2.33 0.19; Al -1.40 2.33 0.19; Mg 2.77 -0.07 0.66; Mg -2.77 -0.07 0.66; Al -1.39 -2.48 0.14; Al 1.39 -2.48 0.14; Al 2.83 1.56 -2.09; Al -2.83 1.56 -2.09; Al 0.00 -3.40 -2.09"}, "rearranged structure": {"energy_over_the_lowest_site_eV": -2.816, "nearest_neighbours_A": "1 Al at 2.51, 1 Al at 2.65, 2 Al at 2.66, 1 Al at 2.69, 1 Al at 2.71, 2 Al at 2.76, 1 Al at 2.86, 1 Mg at 2.87", "height_over_the_clean_slab's_outermost_atom_A": -0.55, "most_displaced_atom_of_the_slab": "Al, by 3.56 Å, with its neighbours 1 Mo at 2.51 Å", "adatom's_Hirshfeld_moment_muB": 0.12, "cell's_moment_muB": 0.38, "change_in_the_work_function_eV": 0.11, "atoms_around_the_adatom_A": "Mo 0.00 0.00 0.00; Al -0.20 -1.11 2.24; Al 1.32 -0.86 -2.13; Al -0.07 1.60 -2.13; Al 2.66 0.00 0.20; Al -1.50 -0.82 -2.08; Al 1.31 2.36 0.23; Al -1.42 2.36 0.18; Al 1.30 -2.43 0.18; Al -1.44 -2.47 0.14; Mg -2.80 -0.03 0.59; Al 2.75 1.61 -2.12; Al -2.93 1.60 -2.09; Al -0.08 -3.33 -2.12"}}, "in_the_other_searches": {"PBEsol": {"lowest site": {"place": "an hcp hollow (above an atom of the second layer)", "nearest_neighbours_A": "3 Al at 2.44", "size_of_the_adatom's_moment_muB": 0.0}, "saddle of the easiest hop": {"place": "0.5 Å from the site atop an atom", "nearest_neighbours_A": "1 Al at 2.30, 2 Al at 2.64, 2 Mg at 2.92", "size_of_the_adatom's_moment_muB": 0.0}}, "RPBE": {"lowest site": {"place": "an hcp hollow (above an atom of the second layer)", "nearest_neighbours_A": "3 Al at 2.47", "size_of_the_adatom's_moment_muB": 0.34}, "saddle of the easiest hop": {"place": "0.4 Å from the site atop an atom", "nearest_neighbours_A": "1 Al at 2.35, 2 Al at 2.75, 2 Mg at 2.99", "size_of_the_adatom's_moment_muB": 1.5}}}, "clean_surface": {"work_function_eV": {"r²SCAN+rVV10": 3.83, "PBEsol": 3.79, "RPBE": 3.63}}, "free_atom": {"moment_muB": {"r²SCAN+rVV10": 6.0, "PBEsol": 6.0, "RPBE": 6.0}}, "notes_on_the_results": {"doubts": ["The search met a structure in which the atom has gone beneath the surface, or displaced or reacted with its atoms, and which is 2.82 eV lower in r²SCAN+rVV10, 2.80 eV lower in PBEsol and 2.47 eV lower in RPBE. So any barriers are those of a metastable adatom, and the barrier to that structure, which wasn't calculated, may be lower.", "The separate search in PBEsol and RPBE gave a lower barrier for exchange with a surface atom. Its saddle isn't quite r²SCAN+rVV10's, so the difference may be a missed path's, and not the functional's.", "The methods give the adatom unlike spins at its lowest site, with 2.5 μB in r²SCAN+rVV10, 0.0 μB in PBEsol and 0.3 μB in RPBE."]}, "run_times": ["r²SCAN+rVV10 relaxation of a bulk metal in the DFT code (1 atoms): 7 s on 8 vCPUs (AMD EPYC).", "r²SCAN+rVV10 relaxation of a clean slab (64 atoms): 81 s on 16 vCPUs (AMD EPYC).", "search for sites and paths on the learned potential PET-MAD-S v1.6.0 (65 atoms): 361 s on 8 vCPUs (Intel Xeon).", "r²SCAN+rVV10 single points that steer the search in the DFT code, 8 runs (65 atoms): 12 to 32 s each on one H100.", "search for sites and paths on the learned potential PET-OMat-S v1.0.0, corrected to the DFT points so far, 14 runs (65 atoms): 203 to 561 s each on 8 vCPUs (AMD EPYC, Intel Xeon).", "r²SCAN+rVV10 points that settle a minimum, and its search for lower states, in the DFT code, 4 runs (65 atoms): 25 to 41 s each on one H100.", "r²SCAN+rVV10 points that settle a saddle, and its search for lower states, in the DFT code, 5 runs (65 atoms): 33 to 46 s each on one H100.", "r²SCAN+rVV10 single point of a clean slab, with the search for lower states, in the DFT code (64 atoms): 23 s on one H100.", "r²SCAN+rVV10 states of a free atom in the DFT code (1 atoms): 25 s on 8 vCPUs (AMD EPYC).", "r²SCAN+rVV10 single points for the adatom's vibrations in the DFT code, 2 runs (65 atoms): 27 to 37 s each on one H100.", "PBEsol relaxation of a bulk metal in the DFT code (1 atoms): 5 s on 8 vCPUs (AMD EPYC).", "PBEsol relaxation of a clean slab, 2 runs (64 atoms): 17 to 20 s each on one H100.", "PBEsol single point of a clean slab, with the search for lower states, in the DFT code (64 atoms): 12 s on one H100.", "PBEsol states of a free atom in the DFT code (1 atoms): 10 s on 8 vCPUs (AMD EPYC).", "PBEsol points that settle a minimum, and its search for lower states, in the DFT code, 4 runs (65 atoms): 25 to 45 s each on one H100.", "PBEsol points that settle a saddle, and its search for lower states, in the DFT code, 6 runs (65 atoms): 22 to 70 s each on one H100.", "PBEsol single points that steer the search in the DFT code, 7 runs (65 atoms): 8 to 20 s each on one H100.", "RPBE relaxation of a bulk metal in the DFT code (1 atoms): 6 s on 8 vCPUs (AMD EPYC).", "RPBE relaxation of a clean slab, 2 runs (64 atoms): 13 to 21 s each on one H100.", "RPBE single point of a clean slab, with the search for lower states, in the DFT code (64 atoms): 13 s on one H100.", "RPBE states of a free atom in the DFT code (1 atoms): 9 s on 8 vCPUs (AMD EPYC).", "RPBE points that settle a minimum, and its search for lower states, in the DFT code, 4 runs (65 atoms): 23 to 37 s each on one H100.", "RPBE points that settle a saddle, and its search for lower states, in the DFT code, 5 runs (65 atoms): 27 to 69 s each on one H100.", "RPBE single points that steer the search in the DFT code, 6 runs (65 atoms): 11 to 25 s each on one H100."]}